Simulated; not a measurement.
{"formula": "Y3Ag3Zn2", "space_group": "P-62m", "property": "Bader charges", "method": {"name": "r²SCAN, with Bader's analysis of the density", "program": "our DFT code", "known_error": "In our tests on over 100 crystals, our DFT code's and VASP's mean charges of an element differed by 0.01 e in the median, and by about 0.3 e at most, in perchlorates, where our DFT code's match a calculation with all the electrons."}, "notes": ["A Bader charge is not an oxidation state: in a salt it's usually smaller, and in an alloy it also counts how the atoms share the space.", "Our own script averages the atoms' charges, and gives any maximum of the density on a bond between two like atoms of a non-metal or metalloid to those atoms.", "Electrons between the atoms, as in an electride, count as an atom's unless the density has a maximum there."], "structure": {"cell": {"a": 7.216, "c": 3.902}, "sites": [["Y", "3f", 0.3861, 0, 0], ["Ag", "3g", 0.7609, 0, 0.5], ["Zn", "2d", "1/3", "2/3", 0.5]], "relaxed_in": "r²SCAN", "starting_structure": "a calculated one from the Alexandria database"}, "values": {"mean_charges_e": {"Y": 1.63, "Ag": -0.95, "Zn": -1.01}, "mean_basin_volumes_Å3": {"Y": 16.8, "Ag": 26.9, "Zn": 22.4}}, "ground_state": {"method": "r²SCAN", "program": "our DFT code", "energy_above_hull_meV_per_atom": 88, "magnetic_order": "none"}, "run_times": {"this_property": ["Our DFT code, r²SCAN single point with Bader charges (8 atoms, 637 k-points): 18 s on 4 vCPUs (AMD EPYC)."]}}